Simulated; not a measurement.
{"formula": "CaScGa2", "space_group": "Amm2", "property": "relaxed structure and formation energy", "method": {"name": "r²SCAN", "program": "dft", "known_error": "On alloys and other crystals with few anions or none in our tests, it missed measured formation enthalpies by 0.05 eV per atom and volumes by 1.5% on average. Its competing phases and elements may have used any of our builds. Put on one zero, their energies agreed within 0.13 meV per atom in nine of ten, but about one magnetic run in fifty ended in another state."}, "notes": ["A learned potential took the relaxation's first steps, and DFT finished it. No distortion of lower symmetry was looked for, except any that an order of spins or orbitals brings, so the crystal may be unstable against one.", "The hull is built from a list of measured and predicted phases of these elements, in the same method. Most of those were relaxed by a learned potential and then loosely by DFT, which in a few left the potential's cell as it was.", "In our tests the cohesive energies of 22 transition metals missed by 0.4 eV per atom on average, and a compound carries its elements' errors in proportion.", "The states at the Fermi level are averaged over about 0.1 eV.", "A label such as Ga1 counts that element's sites, in the structure's order.", "The formation energy is relative to fcc Ca, hcp Sc (ferromagnetic in r²SCAN, unlike the real metal; the moments lower that metal by about 40 meV per Sc atom) and α-Ga.", "Our list of phases has no other structure of this formula, so none was compared."], "structure": {"cell": {"a": 4.069, "b": 4.139, "c": 10.836}, "sites": [["Ca", "2a", 0, 0, 0], ["Sc", "2b", 0.5, 0, 0.2774], ["Ga", "2a", 0, 0, 0.7231], ["Ga", "2b", 0.5, 0, 0.5796]], "relaxed_in": "r²SCAN", "before_relaxation": {"source": "a calculated one from the Open Quantum Materials Database", "space_group": "Amm2", "cell": {"a": 4.083, "b": 4.139, "c": 10.854}, "sites": [["Ca", "2a", 0, 0, 0], ["Sc", "2b", 0.5, 0, 0.2785], ["Ga", "2a", 0, 0, 0.7246], ["Ga", "2b", 0.5, 0, 0.5759]]}}, "values": {"formation_energy_eV_per_atom": -0.538, "energy_above_hull_meV_per_atom": 70, "cohesive_energy_eV_per_atom": 3.49, "band_gap_eV": 0.0, "states_at_fermi_level_per_eV_per_atom": 0.43, "unenhanced_sommerfeld_coefficient_mJ_per_K2_per_mol_of_atoms": 1.01, "density_g_per_cm3": 4.09, "volume_Å3_per_atom": 22.81, "magnetic_order": "none", "dimensions_of_bonding": 3, "is_polar": true, "nearest_neighbours_Å": {"Ga–Ga": 2.56, "Sc–Ga": 2.96, "Ca–Ga": 3.0}, "neighbours": {"Ca": "7 Ga (1 at 3.00, 4 at 3.03 and 2 at 3.18 Å) and 6 Sc (2 at 3.63 and 4 at 3.77 Å)", "Sc": "7 Ga (4 at 2.96, 2 at 2.98 and 1 at 3.28 Å) and 6 Ca (2 at 3.63 and 4 at 3.77 Å)", "Ga1": "2 Ga at 2.56 Å (105° apart), 4 Sc at 2.96 Å and 3 Ca (1 at 3.00 and 2 at 3.18 Å)", "Ga2": "2 Ga at 2.56 Å (105° apart), 3 Sc (2 at 2.98 and 1 at 3.28 Å) and 4 Ca at 3.03 Å"}, "lowest_mixture_of_other_formulas": [{"formula": "CaGa", "space_group": "Cmcm", "share_of_atoms": 0.5, "formation_energy_eV_per_atom": -0.534, "structure_is_from": "the Materials Project"}, {"formula": "ScGa", "space_group": "Cmcm", "share_of_atoms": 0.5, "formation_energy_eV_per_atom": -0.683, "structure_is_from": "the Materials Project"}], "energy_above_that_mixture_meV_per_atom": 70}, "notes_on_the_results": {"notes": ["No lower state came from starting with parallel or opposed spins."]}, "run_times": {"relaxation_and_ground_state": ["The learned potential PET-MAD, first guess at the structure, which DFT may not use (4 atoms): 9 s on 4 vCPUs (AMD EPYC).", "r²SCAN single point, 10 runs: from 12 s (4 atoms, 400 k-points, light settings) to 37 s (8 atoms, 200 k-points, spin-polarised, light settings) on 4 vCPUs (Intel Xeon), summing to 3.5 min.", "r²SCAN single point (8 atoms, 240 k-points, spin-polarised, light settings): 14 s on 16 vCPUs (Intel Xeon).", "r²SCAN relaxation (4 atoms, 400 k-points, 6 steps): 37 s on 4 vCPUs (Intel Xeon).", "r²SCAN relaxation (4 atoms, 2,304 k-points, 5 steps): 31 s on 16 vCPUs (Intel Xeon).", "r²SCAN single point with band energies (4 atoms, 480 k-points, bands at 369 k-points): 24 s on 4 vCPUs (Intel Xeon).", "Together these used 30 vCPU-minutes."]}}